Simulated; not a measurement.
{"formula": "Nb3Fe8Ni", "space_group": "R3m", "property": "Bader charges", "method": {"name": "r²SCAN, with Bader's analysis of the density", "program": "our DFT code", "known_error": "In our tests on over 100 crystals, our DFT code's and VASP's mean charges of an element differed by 0.01 e in the median, and by about 0.3 e at most, in perchlorates, where our DFT code's match a calculation with all the electrons."}, "notes": ["Sites are numbered by element in the order of the structure's list, and are given only where an element's atoms differ by 0.05 e or more.", "A Bader charge is not an oxidation state: in a salt it's usually smaller, and in an alloy it also counts how the atoms share the space.", "Our own script averages the atoms' charges, and gives any maximum of the density on a bond between two like atoms of a non-metal or metalloid to those atoms.", "Electrons between the atoms, as in an electride, count as an atom's unless the density has a maximum there.", "The remaining notes are on the crystal's structure and ground state.", "r²SCAN puts the magnetic metals Cr, Fe and Co too low in energy beside many of their compounds, so one that has been made can seem unstable, most of all where that element is among its competing phases.", "r²SCAN can give a metal moments that are too large, or that the real one lacks, and can choose the wrong order."], "structure": {"cell": {"a": 4.799, "c": 23.591}, "sites": [["Nb", "3a", 0, 0, 0], ["Nb", "3a", 0, 0, 0.1273], ["Nb", "3a", 0, 0, 0.509], ["Fe", "3a", 0, 0, 0.3156], ["Fe", "3a", 0, 0, 0.815], ["Fe", "9b", 0.1661, 0.8339, 0.3979], ["Fe", "9b", 0.1671, 0.8329, 0.8998], ["Ni", "3a", 0, 0, 0.6285]], "relaxed_in": "r²SCAN", "starting_structure": "a calculated one from the Alexandria database"}, "values": {"mean_charges_e": {"Nb": 0.98, "Fe": -0.33, "Ni": -0.3}, "charges_of_unlike_sites_e": {"Nb1": 1.05, "Nb2": 0.91, "Nb3": 0.97, "Fe1": -0.24, "Fe2": -0.42, "Fe3": -0.35, "Fe4": -0.31}, "mean_basin_volumes_Å3": {"Nb": 14.5, "Fe": 12.5, "Ni": 13.7}}, "ground_state": {"method": "r²SCAN", "program": "our DFT code", "energy_above_hull_meV_per_atom": 75, "magnetic_order": "ferrimagnetic"}, "run_times": {"this_property": ["Our DFT code, r²SCAN single point with Bader charges (12 atoms, 784 k-points, spin-polarised): 83 s on 16 vCPUs (AMD EPYC)."]}}